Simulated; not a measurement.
{"step": "Ti(N(CH3)2)2(NH)Cl* → Ti(N(CH3)2)2(HCl)N*", "face": "TiN(100)", "about": "Part of a network of reactions for the thermal atomic layer deposition of TiN on itself. The slab was cut from the crystal at rev-vdW-DF2's lattice (a = 4.230 Å), and is 6.4 Å thick, with its lowest 50% of atoms held and N and Ti outermost. In rev-vdW-DF2 it had the lowest surface energy of 6 endings with the film's own formula, of 6 low-index faces that aren't polar, each in its smallest cell. In rev-vdW-DF2's tests of this slab with Cl, CO and an adatom, a finer k-mesh than the energies' moved an energy of adsorption by up to 0.03 eV (1.4%), a wider cell (where the site was the same) by 0.010 eV (0.5%), and more held layers by 0.12 eV (6.2%), where the percentages are of those energies' mean size. Its low work function can bring the program's warning of density in the vacuum, but 7.5 Å more vacuum moved the energies of NH₃, NH₂ and Br by under 0.001 eV (0.1% of their binding). Vibrations are taken on a rigid slab, so by the reduced mass the stretch of a bond to one of its N, other than H's, can be a quarter or more too low.", "method": "Plane-wave PAW DFT in our DFT code. rev-vdW-DF2 made the structures and vibrations, from starts that learned potentials proposed, and r²SCAN+rVV10, optB88-vdW and RPBE are single points on those structures. optB88-vdW is close kin to rev-vdW-DF2, so their agreement shows little, and RPBE has no dispersion, so it binds large fragments too weakly. A star marks what is adsorbed. Each fragment is alone in its cell on a clean face, where a film that grows is crowded and rough. Energies are electronic, with no zero-point energy unless they say so. The slab is Ti48N48, with its lowest 48 atoms held, in a cell of 1.07 nm² by 25 Å, with a dipole correction. Its k-mesh is 2×2 shifted for structures and 3×3 for energies, which are extrapolated from a Gaussian smearing of 0.2 eV. Each energy had a search for lower electronic states. rev-vdW-DF2's also tested for a magnet, and the other methods have spin only where it found one. Wavenumbers are with the slab held still, so by the reduced mass the stretch of a bond to one of its atoms is too low, by up to about half where that atom is much the lighter. Reactants and products are each at their lowest found, and apart, from runs that aren't among those timed here. Atoms count as bonded within 1.22 times the sum of their covalent radii plus 0.1 Å, and hollows of different stacking aren't told apart.", "search": "The learned potential PET-MAD began 36 scans and 80 guesses with the bonds half made, and refined the lowest, which it also tried at 24 other places. Another learned potential climbed from 32 copies of the lowest tops. DFT tried 2 of the lowest paths, and a lower one may exist. Moves between sites and conformers are taken to be faster than the step. One calculator jumped between all these structures, which is the likely cause of any warning on its trajectory's energy.", "known_errors": ["Against 15 barriers of small molecules on Ru, Rh, Ir and NiAl, derived from measurements (three are those of functionals that match molecular beams, one of them RPBE), the mean absolute error was 0.41 eV (46% of the mean size) in rev-vdW-DF2, 0.50 (55%) in r²SCAN+rVV10, 0.35 (39%) in optB88-vdW and 0.16 (18%) in RPBE. On average rev-vdW-DF2 put the 7 from the gas 0.56 eV (77%) too low, the 5 splittings on the surface 0.29 eV (31%) too low and the 3 recombinations 0.28 eV (22%) too high. In rev-vdW-DF2, 29 differences between them of over 0.2 eV (0.87 on average) were 58% off, and 86% had the right sign. So rev-vdW-DF2 missed our pass mark (0.2 eV and 25%, with differences under 50% off and 85% right in sign). RPBE met it. Trends between faces are barely tested. No measured case had a halogen, a precursor or a large ligand, or was on Mo or a silicide.", "In all 26 whole reactions that were checked against tabulated enthalpies (of metal halides, carbonyls and RuO₄), all four methods put the way from the gaseous precursor to the film too far uphill, by a mean 1.6 to 1.9 eV a molecule (47% to 57% of the mean size). Their spread doesn't show this error, and how it's shared among the steps is unknown.", "A random 162 steps were searched again on PET-MAD alone, about three times as hard and from another seed. In rev-vdW-DF2 its top was over 0.1 eV lower (about 14% of a typical barrier) in 24, and that much higher in 11. Only 10 of the lower ones were converged saddles that lead to the products, and those were at most 0.5 eV lower.", "As a test of the program alone, VASP made r²SCAN+rVV10 single points on the same structures for 1099 steps of smaller fragments without spin. Its barriers differed from our DFT code's by a mean 0.004 eV (0.6% of their mean size), and by at most 0.03."], "outcome": "On the lowest proposed path DFT found no saddle, and its products relaxed straight back to the reactants. The path may rise further, so the barrier is a lower bound for it. The top is no stationary point: DFT relaxed it with its reacting coordinates held where PET-MAD's path was highest, and with springs on any other bond within the adsorbate that was about to part.", "reaction_energy_eV": {"rev-vdW-DF2": 2.62, "r²SCAN+rVV10": 2.86, "optB88-vdW": 2.65, "RPBE": 2.24, "range": "0.62 eV, 24% of their mean size (0.24 eV without RPBE)", "signs": "agree"}, "in_rev-vdW-DF2": {"apart": {"Ti(N(CH3)2)2(NH)Cl*": "Ti to 1 N and 4 Ti; N to 1 Ti (×3); Cl to 1 Ti", "Ti(N(CH3)2)2(HCl)N*": "Ti to 1 N and 4 Ti; N to 1 Ti (×3)"}, "along_the_path": {"before": {"eV_against_the_top_on_the_structures_mesh": -2.11, "parting_N21–H22_Å": 1.02, "forming_Cl20–H22_Å": 3.48, "bonded": "Ti to 1 N and 4 Ti; N to 1 Ti (×3)"}, "top": {"eV_against_the_top_on_the_structures_mesh": 0.0, "parting_N21–H22_Å": 2.66, "forming_Cl20–H22_Å": 1.28, "bonded": "Ti to 1 N and 4 Ti; N to 1 Ti (×3)"}}, "at_the_top": {"bonds_to_the_slab_Å": {"Ti1–N(s)": [2.0], "Ti1–Ti(s)": [2.75, 3.01, 3.02, 3.31], "N6–Ti(s)": [2.28], "N15–Ti(s)": [2.27], "N21–Ti(s)": [1.91]}, "own_bonds_Å": {"Ti1–N6": 2.12, "C2–N6": 1.46, "N6–C7": 1.47, "Ti1–N15": 2.12, "C11–N15": 1.46, "N15–C16": 1.47, "Ti1–Cl20": 2.83, "Ti1–N21": 1.73, "Cl20–H22": 1.28}, "bader_charge_e": -0.68, "bader_charges_e": {"Ti1": 1.74, "C2": 0.32, "N6": -1.16, "C7": 0.3, "C11": 0.32, "N15": -1.16, "C16": 0.3, "Cl20": -0.3, "N21": -1.19}, "work_function_eV": {"clean": 3.17, "with_it": 3.0}, "d_band_centre_of_the_bonded_atoms_when_clean_eV": 0.79, "largest_move_of_a_slab_atom_Å": 0.29, "wavenumbers_cm-1": "344i 265i 60 67 85 85 103 131 149 165 176 196 217 230 244 266 270 281 284 286 290 334 336 403 404 486 496 565 823 908 917 1023 1023 1062 1063 1105 1106 1111 1113 1198 1199 1370 1370 1395 1396 1404 1405 1432 1432 1437 1437 1448 1452 2789 2792 2838 2841 2879 2879 2882 2883 2884 2971 2972 3013 3014", "structure_Å": "Ti1 0.00 0.00 2.06; C2 -2.11 -2.09 2.87; H3 -3.09 -2.56 2.60; H4 -1.32 -2.77 2.53; H5 -2.08 -2.03 3.97; N6 -1.97 -0.76 2.27; C7 -2.99 0.12 2.87; H8 -4.01 -0.28 2.67; H9 -2.87 0.17 3.97; H10 -2.89 1.13 2.46; C11 2.75 -1.12 2.87; H12 2.28 -2.05 2.52; H13 2.70 -1.08 3.97; H14 3.83 -1.18 2.60; N15 2.11 0.05 2.27; C16 2.71 1.25 2.87; H17 3.81 1.28 2.67; H18 2.59 1.25 3.97; H19 2.24 2.15 2.46; Cl20 0.01 -0.07 4.89; N21 -0.34 1.70 2.02; H22 -0.20 1.16 4.62; Ti(s) -0.38 1.92 0.12; Ti(s) 2.19 0.15 0.00; Ti(s) -2.08 -0.70 0.00; Ti(s) 0.48 -2.41 -0.16; N(s) 0.05 -0.27 0.08"}}, "notes": ["In rev-vdW-DF2, r²SCAN+rVV10, optB88-vdW, RPBE the top lies below the reactants or the products, so the barrier is only the rise to the higher of those."], "run_times": ["a search for a fragment's poses with the learned potential PET-MAD (118 atoms): 730 s on 16 vCPUs (AMD EPYC).", "a search for a step's saddles with the learned potential PET-MAD (118 atoms): 4,525 s on 16 vCPUs (AMD EPYC).", "rev-vdW-DF2 search for a saddle and its ends in our DFT code, with the learned potential PET-MAD choosing the steps, 2 runs (118 atoms): 786 to 6,843 s each on 16 vCPUs (Intel Xeon).", "rev-vdW-DF2 relaxation of a slab in our DFT code (96 atoms): 72 s on 16 vCPUs (Intel Xeon).", "rev-vdW-DF2 single point on a slab in our DFT code, with a search for lower electronic states, 3 runs (96 to 118 atoms): 53 to 681 s each on 16 vCPUs (AMD EPYC, Intel Xeon).", "r²SCAN+rVV10 single point on a slab in our DFT code, with a search for lower electronic states, 2 runs (96 to 118 atoms): 141 to 161 s each on 16 vCPUs (AMD EPYC).", "optB88-vdW single point on a slab in our DFT code, with a search for lower electronic states, 2 runs (96 to 118 atoms): 53 to 216 s each on 16 vCPUs (AMD EPYC, Intel Xeon).", "RPBE single point on a slab in our DFT code, with a search for lower electronic states, 2 runs (96 to 118 atoms): 58 to 125 s each on 16 vCPUs (Intel Xeon).", "searches for saddles and their ends with a learned potential, and not DFT (118 atoms): 64 s on one shared H100.", "rev-vdW-DF2 force constants of an adsorbate by finite differences in our DFT code, 4 runs (118 atoms): 569 to 2,210 s each on 16 vCPUs (AMD EPYC, Intel Xeon)."]}